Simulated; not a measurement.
{"formula": "Ba2MgP2", "space_group": "Cmc2_1", "property": "effective masses", "method": {"name": "r²SCAN+rVV10 without spin–orbit coupling or phonons, as the bare bands' conductivity masses, averaged over each edge's carriers at 300 K", "program": "The DFT code and BoltzTraP2 26.3.1", "known_error": "In our tests against HSE06 with spin–orbit coupling, r²SCAN's mean masses were 8% off for the electrons of 12 semiconductors and 13% off for the holes of nine, which were mostly too light."}, "notes": ["A carrier's mass is the harmonic mean over directions.", "The distance to the next band is the least at one k-point, among the states within 0.1 eV of the edge.", "Coordinates of k are in the reciprocal axes of the conventional cell.", "The remaining notes are on the crystal's structure and ground state.", "The gap in r²SCAN+rVV10 is typically 20 to 30% too narrow, by our tests."], "structure": {"cell": {"a": 4.468, "b": 16.898, "c": 8.002}, "sites": [["Ba", "4a", 0, 0.0445, 0], ["Ba", "4a", 0, 0.2033, 0.3273], ["Mg", "4a", 0, 0.4074, 0.1397], ["P", "4a", 0, 0.1674, 0.7097], ["P", "4a", 0, 0.4458, 0.8061]], "relaxed_in": "r²SCAN+rVV10", "starting_structure": "a calculated one, made by putting other elements into a structure from the Materials Project or the Crystallography Open Database and relaxing it with the learned potential PET-OMat"}, "values": {"electron_mass_mₑ": 0.48, "electron_masses_by_direction_mₑ": {"along a": 0.26, "along c": 0.75, "along b": 0.92}, "electron_density_of_states_mass_mₑ": 0.55, "effective_density_of_conduction_states_at_300_K_per_cm3": 1e+19, "conduction_bottom_at": "zone-boundary point k = (0, 1, 0)", "distance_to_the_next_conduction_band_eV": 0.67, "hole_mass_mₑ": 0.83, "hole_masses_by_direction_mₑ": {"along a": 0.45, "along b": 1.4, "along c": 1.5}, "hole_density_of_states_mass_mₑ": 0.86, "effective_density_of_valence_states_at_300_K_per_cm3": 2e+19, "valence_top_at": "Γ", "distance_to_the_next_valence_band_eV": 0.14}, "ground_state": {"method": "r²SCAN+rVV10", "program": "dft", "energy_above_hull_meV_per_atom": 0, "magnetic_order": "none"}, "run_times": {"this_property": ["r²SCAN+rVV10 single point with band energies (10 atoms, 45 k-points, bands at 40 k-points): 27 s on 4 vCPUs (AMD EPYC).", "r²SCAN+rVV10 single point with band energies, 5 runs (10 atoms, 45 k-points): from 12 s (bands at 95 k-points) to 21 s (bands at 320 k-points) on 16 vCPUs (AMD EPYC), summing to 82 s.", "BoltzTraP2, band interpolation and Boltzmann transport (10 atoms, 6 bands, 439 irreducible k-points): 12 s on 4 vCPUs (Intel Xeon).", "Together these used 24 vCPU-minutes."]}}